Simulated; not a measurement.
{"formula": "Mg6Au5Ge", "space_group": "Cmmm", "property": "orbital make-up of the electronic states", "method": {"name": "r²SCAN, with Löwdin's projections of the states", "program": "our DFT code", "known_error": "In our tests on 61 crystals, our DFT code and VASP agreed within 0.05 eV on a centre and 1 point on a share nine times in ten, but another choice of orbitals often changes a share by 10 to 60% of itself, and typically moves a centre by 0.1 eV, or by 0.3 for an early metal's d and 0.7 for a metal's p."}, "notes": ["Our DFT code projects the states on free atoms' orbitals, made orthogonal by Löwdin's method, and our own script averages over energy, so counts and shares are approximate.", "A shell's centre is the mean energy of the middle 80% of its filled states, over all its element's atoms, and its marks are the means around their 10% and 90% points. Its count includes its share of the bonds, so a formally empty shell has one too.", "Energies are from the Fermi level, and states are counted down to −12 eV, or −17 for Ge 4s and Ge 4p. A shell may have gaps between its marks, so its centre is a mean and needn't be a level. Weight in a distant band can pull a mark far out, and the centre too.", "Densities of states are of both spins, and are converged to about 5%, except beside narrow peaks and in dips. Those at the Fermi level are averaged over about 0.1 eV, so beside a steep edge they take in its tail.", "These states are calculated without spin–orbit coupling, which would split Au 5d."], "caution": "Some of these results are doubtful; see the notes after them.", "structure": {"cell": {"a": 4.651, "b": 13.984, "c": 6.53}, "sites": [["Mg", "4k", 0, 0, 0.247], ["Mg", "8n", 0, 0.3314, 0.248], ["Au", "2b", 0.5, 0, 0], ["Au", "4i", 0, 0.1654, 0], ["Au", "4j", 0, 0.1671, 0.5], ["Ge", "2c", 0.5, 0, 0.5]], "relaxed_in": "r²SCAN", "starting_structure": "a calculated one from the Alexandria database"}, "values": {"filled_shells": {"Au 5d": {"electrons_per_atom": 9.8, "centre_eV": -5.1, "lower_mark_eV": -6.1, "upper_mark_eV": -4.0}, "Ge 4s": {"electrons_per_atom": 1.8, "centre_eV": -8.53, "lower_mark_eV": -10.2, "upper_mark_eV": -3.2}, "Ge 4p": {"electrons_per_atom": 3.9, "centre_eV": -3.06, "lower_mark_eV": -6.4, "upper_mark_eV": -0.7}}, "states_at_the_fermi_level_per_eV_per_atom": 0.29, "mean_states_per_eV_per_atom_in_ranges_from_the_fermi_level": {"−1.5 to 0 eV": 0.27, "−0.3 to 0 eV": 0.28, "0 to 0.3 eV": 0.29, "0 to 1.5 eV": 0.27}, "shares_at_the_fermi_level_percent": {"Ge 4p": 15, "Au 5d": 7, "Ge 4s": 1, "the rest": 77}, "states_at_the_fermi_level_per_eV_per_atom_of_its_element": {"Au 5d": 0.049, "Ge 4s": 0.039, "Ge 4p": 0.52}}, "ground_state": {"method": "r²SCAN", "program": "our DFT code", "energy_above_hull_meV_per_atom": 43, "magnetic_order": "none"}, "notes_on_the_results": {"notes": ["Within 1.5 eV of the Fermi level the density of states, per eV and atom and averaged over about 0.1 eV, is highest (0.31) at +0.55 eV. Within 1.5 eV of the Fermi level it is lowest (0.24) at +1.20 eV.", "The rest of the states lies in shells that aren't named, such as most elements' outer s, or in no orbital, as between the atoms. At the Fermi level it is so large that the named shells are a poor description. Most metals' empty p shells aren't projected on, so their neighbours' counts and shares take in part of that weight."]}, "run_times": {"this_property": ["Our DFT code, r²SCAN single point with density of states (12 atoms, 384 k-points, 2,250-point k-mesh for the density of states): 38 s on 16 vCPUs (AMD EPYC)."]}}